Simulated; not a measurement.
{"title": "CH₃F breaking the Si–C back bond of (*CH₂)(*O)₂SiF, on α-cristobalite SiO₂(101) with 4.9 single silanols per nm²", "sort": "cleavage of a back bond", "process": "chemical etching, by neutral molecules or atoms in a vacuum, with no ions, light or solvent", "equation": "(*CH₂)(*O)₂SiF + CH₃F(g) → (*O)₂SiF₂ + *CH₂(CH₃)", "notation": "A star marks an atom that is bound to the rest of the solid, a dot a dangling bond, and (g) one molecule or atom in the gas.", "surface": "α-cristobalite SiO₂(101) with 4.9 single silanols per nm². CH₂ took the place of one of the O atoms that bind the reacting atom to the solid. On the reacting Si atom, F took the place of OH.", "molecules": ["CH₃F, fluoromethane"], "series": [{"series": "A molecule breaks one of a surface atom's bonds (the proton's relay: none; the surface: α-cristobalite SiO₂(101) with 4.9 single silanols per nm²; the site: 1; the bond: to *CH₂ (a back bond); the atom's end groups: F; the atom's bonds to the solid: 3; the atom's replaced neighbours: 1 CH₂)", "what_changes": "the etchant", "here": "CH₃F"}, {"series": "A molecule breaks one of a surface atom's bonds (the etchant: CH₃F; the proton's relay: none; the surface: α-cristobalite SiO₂(101) with 4.9 single silanols per nm²; the site: 1; the atom's end groups: F; the atom's bonds to the solid: 3; the atom's replaced neighbours: 1 CH₂; the kind of bond: one to the solid)", "what_changes": "the bond", "here": "to *CH₂ (a back bond)"}, {"series": "A molecule breaks one of a surface atom's bonds (the etchant: CH₃F; the proton's relay: none; the surface: α-cristobalite SiO₂(101) with 4.9 single silanols per nm²; the site: 1; the atom's end groups: F; the atom's bonds to the solid: 3; the kind of bond: one to the solid)", "what_changes": "the atom's replaced neighbours, and where an atom has unlike bonds the one that breaks", "here": "1 CH₂, bond to *CH₂ (a back bond)"}], "method": {"slab": "The slab was cut from the bulk crystal, with two sheets of tetrahedra. Its lowest layers are held at the bulk's places, and their cut bonds are capped with H. Its top was annealed with the learned potential PET-MAD-S 1.6, and r²SCAN+rVV10 then chose among several forms. For this record DFT relaxed all but the 40 held atoms of the slab's 113 (Si₃₂CH₁₇O₆₂F), in a periodic cell of 12.86 by 12.86 Å at 99° (1.63 nm²) that is 25 Å high.", "dft": "Plane-wave PAW DFT, with a cutoff of 570 eV (around which the plane waves fade out), the Γ point alone, Gaussian smearing of 0.01 eV and a dipole correction. Each gas is one molecule in a box, at the same cutoff. Structures were converged on r²SCAN+rVV10's own forces, to 0.03 eV/Å unless a doubt says otherwise, by our optimiser, in which a learned potential only chooses the next point. Each energy is then a single point with a search for lower electronic states, magnetic ones included. The values in HSE06-D3(BJ), rev-vdW-DF2, RPBE and ωB97M-V are such single points on r²SCAN+rVV10's structures, and not those methods' own minima or saddles. RPBE has no dispersion term, so can put a state that dispersion binds, as it does a large adsorbed molecule, far too high.", "search": "Paths were searched with the potential PET-MAD (PET-MAD-S 1.6, learned from r²SCAN without spin), with D3(BJ) added. From 1 choice of reacting atoms it relaxed 154 poses with the bonds half made, tried to climb from 4 of them to saddles, and drove the bonds from 16 other starts, and found 4 paths, repeats included. One of the lowest paths was then tried in DFT. Each saddle has a negative curvature in DFT, and was followed down on both sides. A lower path, or another reaction altogether, may exist. Any barrier between the gas and the path's start wasn't searched for in DFT. Beside those counts, a second search from 23 new starts, with another learned potential, offered DFT no further path. The lowest product was also sought by a second search, from new starts. DFT also relaxed an adsorbed form that an earlier search had met on this surface, for this step or another. That gave the adsorbed complex.", "clusters": "A value “on a cluster” is the slab's in ωB97M-V, plus the named method's less ωB97M-V's on C2H10F2O2Si2, which is cut from each structure around the reacting atoms, with H on its 5 cut bonds. A gas is its own cluster. Those runs are the DFT code's, all-electron and scalar-relativistic, with the functionals in x2c-TZVPPall with added diffuse functions, and with no counterpoise correction. CCSD(T) is on restricted Hartree–Fock orbitals, with a frozen core and frozen natural orbitals, in x2c-TZVPPall, and MP2 adds the step to x2c-QZVPPall with diffuse functions, without extrapolating. Whatever the cluster leaves out, such as most of a molecule's binding by dispersion, stays the hybrid's. As a test of the cut, the change from r²SCAN+rVV10 to ωB97M-V in the barrier differs by 0.18 eV between cluster and slab, or 5% of that value.", "zero_point_terms": "They are harmonic, from the vibrations of 13 atoms at and around the reacting bonds, with all the others held.", "warnings": "The optimiser's points go through the program's interface for dynamics, which can warn of a trajectory's energy whenever the search jumps to an unrelated structure. A real change of electronic state at a given structure shows against its single point, and is then listed as a doubt."}, "known_errors": ["Where 17 saddles from the same search were set against experiments, mostly for small molecules on silicon and metals, r²SCAN+rVV10's energy from the gas was off by 0.38 eV on average (70% of their mean size), and too low in 16. Against seven measured activation energies of eliminations from silanes, halodisilanes and germanes in the gas, r²SCAN+rVV10 with zero-point terms was off by 0.18 eV on average (8%), and missed our mark on the changes between like reactions (0.28 eV off, or about 100% of their mean size). On those molecules ωB97M-V (7%) and CCSD(T) (5%) met our marks. The highest step of one atom's removal didn't predict the measured activation energies of eight whole etches of Si and SiO₂, and missed our mark. Three of those, all by halogens or their atoms, had a stage for which no path to a stable product was found, and the other five were off by 0.8 eV on average (about 80%).", "In a random 44 steps with a whole barrier, a harder search from another seed moved that by a mean 0.04 eV (3%), and lowered no highest saddle by over 0.05 eV, but in two it found only a barrier 0.3 or 0.5 eV (5 or 48%) higher. Of eight with a partial or stray path, it lowered one by 1.05 eV (75% of those barriers' mean). Of 11 with no barrier, it gave a saddle in one. ", "Energies are electronic ones, extrapolated to no smearing, with no zero-point, thermal or entropy terms and no spin–orbit coupling. They hold for this slab and coverage, and the slab's size wasn't varied for this case."], "doubts": ["Some of these results are doubtful; see the notes after them."], "reacting_bonds": {"mechanism_searched": "The reacting Si atom gains F, and the C atom from which it parts gains CH₃.", "site_and_mechanism": "directly", "bonds_to_form": ["Si81–F118", "C85–C114"], "bonds_to_break": ["F118–C114", "Si81–C85"]}, "outcome": "One saddle was found on the path.", "values": [{"quantity": "barrier", "definition": "The energy of the saddle less that of the adsorbed complex. The path itself starts 0.08 eV above the latter, and no barrier between those two was calculated.", "eV": {"r²SCAN+rVV10": 3.28, "CCSD(T) on a cluster": 3.64, "HSE06-D3(BJ)": 3.6, "rev-vdW-DF2": 3.18, "RPBE": 3.48, "ωB97M-V": 3.56}, "agreement": "The slab's 4 methods with dispersion span 0.42 eV, or 13% of r²SCAN+rVV10's value.", "zero_point_term_to_add_eV": {"r²SCAN+rVV10": -0.14}}, {"quantity": "saddle's energy from the gas", "definition": "The energy of the saddle less that of the reactants apart. It's negative where the saddle lies below the gas's level.", "eV": {"r²SCAN+rVV10": 2.85, "CCSD(T) on a cluster": 3.22, "HSE06-D3(BJ)": 3.2, "rev-vdW-DF2": 2.79, "RPBE": 3.41, "ωB97M-V": 3.13}, "agreement": "The slab's 4 methods with dispersion agree on the sign, and span 0.41 eV, or 14% of r²SCAN+rVV10's value. RPBE, without dispersion, has the same sign as r²SCAN+rVV10.", "zero_point_term_to_add_eV": {"r²SCAN+rVV10": -0.09}}, {"quantity": "reverse barrier", "definition": "The energy of the saddle less that of the path's end.", "eV": {"r²SCAN+rVV10": 3.91, "CCSD(T) on a cluster": 4.32, "HSE06-D3(BJ)": 4.11, "rev-vdW-DF2": 3.56, "RPBE": 3.41, "ωB97M-V": 4.15}, "agreement": "The slab's 4 methods with dispersion span 0.59 eV, or 15% of r²SCAN+rVV10's value.", "zero_point_term_to_add_eV": {"r²SCAN+rVV10": -0.21}}, {"quantity": "adsorption energy", "definition": "The energy of the adsorbed complex less that of the reactants apart. It's negative where the gas binds, before it reacts. Only places near the reacting sites were searched.", "eV": {"r²SCAN+rVV10": -0.43, "CCSD(T) on a cluster": -0.43, "HSE06-D3(BJ)": -0.4, "rev-vdW-DF2": -0.39, "RPBE": -0.06, "ωB97M-V": -0.42}, "agreement": "The slab's 4 methods with dispersion agree on the sign, and span 0.04 eV, or 9% of r²SCAN+rVV10's value. RPBE, without dispersion, has the same sign as r²SCAN+rVV10.", "zero_point_term_to_add_eV": {"r²SCAN+rVV10": 0.04}}, {"quantity": "reaction energy", "definition": "The energy of the path's end less that of the reactants apart. It's negative where the step releases energy. The product is the minimum in which this path ends, and may not be the lowest.", "eV": {"r²SCAN+rVV10": -1.07, "CCSD(T) on a cluster": -1.1, "HSE06-D3(BJ)": -0.91, "rev-vdW-DF2": -0.77, "RPBE": 0.01, "ωB97M-V": -1.02}, "agreement": "The slab's 4 methods with dispersion agree on the sign, and span 0.30 eV, or 28% of r²SCAN+rVV10's value.", "zero_point_term_to_add_eV": {"r²SCAN+rVV10": 0.11}}], "rate_constants": {"about": "log₁₀ of rates in s⁻¹ over one saddle at one site, by harmonic transition-state theory. Each takes its method's energies, and r²SCAN+rVV10's quantum vibrations of the atoms that the zero-point terms cover, with those under 50 cm⁻¹ raised to that. The spread is that of the methods with dispersion. It isn't the whole error, since tunnelling, other paths, anharmonic motion and the other atoms' entropy are left out. None is given where a barrier is too low for the theory, or from a molecule that the method binds by under 3kT. They haven't been checked against measurements, and aren't rates of growth or etching.", "tables": [{"of": "From the gas over the saddle. It's for a free site and an ideal gas at 1 Torr, and holds while adsorbed molecules mostly desorb again. None is given where they would mostly fill the site.", "rates": [{"celsius": 25, "log10_per_second": {"r²SCAN+rVV10": -45.1, "CCSD(T) on a cluster": -51.4, "HSE06-D3(BJ)": -51.0, "rev-vdW-DF2": -44.2, "RPBE": -54.7, "ωB97M-V": -50.0}, "spread_in_decades": 7.2}, {"celsius": 250, "log10_per_second": {"r²SCAN+rVV10": -24.8, "CCSD(T) on a cluster": -28.4, "HSE06-D3(BJ)": -28.2, "rev-vdW-DF2": -24.3, "RPBE": -30.3, "ωB97M-V": -27.6}, "spread_in_decades": 4.1}, {"celsius": 600, "log10_per_second": {"r²SCAN+rVV10": -13.8, "CCSD(T) on a cluster": -15.9, "HSE06-D3(BJ)": -15.8, "rev-vdW-DF2": -13.5, "RPBE": -17.0, "ωB97M-V": -15.4}, "spread_in_decades": 2.4}]}, {"of": "From the adsorbed complex over the saddle. The molecule can desorb instead, so this doesn't rank gases by how readily they react.", "rates": [{"celsius": 25, "log10_per_second": {"r²SCAN+rVV10": -41.5, "CCSD(T) on a cluster": -47.6, "HSE06-D3(BJ)": -46.9, "rev-vdW-DF2": -39.8, "RPBE": null, "ωB97M-V": -46.1}, "spread_in_decades": 7.8}, {"celsius": 250, "log10_per_second": {"r²SCAN+rVV10": -18.6, "CCSD(T) on a cluster": -22.1, "HSE06-D3(BJ)": -21.7, "rev-vdW-DF2": -17.6, "RPBE": null, "ωB97M-V": -21.2}, "spread_in_decades": 4.5}, {"celsius": 600, "log10_per_second": {"r²SCAN+rVV10": -6.3, "CCSD(T) on a cluster": -8.4, "HSE06-D3(BJ)": -8.1, "rev-vdW-DF2": -5.7, "RPBE": null, "ωB97M-V": -7.9}, "spread_in_decades": 2.7}]}, {"of": "Backwards from the path's end over the saddle.", "rates": [{"celsius": 25, "log10_per_second": {"r²SCAN+rVV10": -49.9, "CCSD(T) on a cluster": -56.7, "HSE06-D3(BJ)": -53.2, "rev-vdW-DF2": -43.9, "RPBE": -41.2, "ωB97M-V": -53.9}, "spread_in_decades": 12.8}, {"celsius": 250, "log10_per_second": {"r²SCAN+rVV10": -22.6, "CCSD(T) on a cluster": -26.5, "HSE06-D3(BJ)": -24.5, "rev-vdW-DF2": -19.2, "RPBE": -17.7, "ωB97M-V": -24.9}, "spread_in_decades": 7.3}, {"celsius": 600, "log10_per_second": {"r²SCAN+rVV10": -7.9, "CCSD(T) on a cluster": -10.3, "HSE06-D3(BJ)": -9.1, "rev-vdW-DF2": -5.9, "RPBE": -5.0, "ωB97M-V": -9.3}, "spread_in_decades": 4.4}]}]}, "notes": ["A separate search over sites and conformers found no product of this equation alone that lies more than 0.05 eV below this path's."], "states": {"about": "All of these are r²SCAN+rVV10's, unless a key names another method. An atom's number is its place in the cell, and a bonded neighbour is any atom within about 1.3 times the sum of the covalent radii, which at a saddle can be a mere contact. Energies count from the surface before the step, with any arriving gas far away. An imaginary wavenumber is from DFT's curvature along a direction that the optimiser's model gave, so its size is a lower limit. Stiff vibrations are the harmonic ones above 1300 cm⁻¹, of the atoms around the reacting bonds alone. A slab's gap and edges are those of the whole thin slab at its k-points, surface states and underside included, so they aren't the material's own. Where a molecule has no bound empty level, its LUMO is a state of its box. The dipole is the whole cell's, and is positive where its positive end is on top.", "in_order": [{"state": "the surface before the step", "is": "a minimum", "lengths_Å": {"Si81–C85": 1.83}, "stiff_vibrations_per_cm": [1384, 3023, 3076], "bonded_neighbours_Å": {"Si81": "F113 1.60, O78 1.62, O57 1.62, C85 1.83", "C85": "H112 1.10, H111 1.10, Si81 1.83, Si61 1.85"}, "bader_charges_e": {"Si81": 3.27, "C85": -1.54}, "gap_eV": {"r²SCAN+rVV10": 6.71, "HSE06-D3(BJ)": 7.76}, "band_edges_from_the_vacuum_eV": {"r²SCAN+rVV10": {"highest_filled": -8.19, "lowest_empty": -1.47}, "HSE06-D3(BJ)": {"highest_filled": -9.07, "lowest_empty": -1.31}}, "dipole_e_Å": 0.0, "angles_deg": {"Si81–C85–Si61": 122}}, {"state": "the arriving gas", "is": "a molecule of CH₃F", "lengths_Å": {"F118–C114": 1.39}, "stiff_vibrations_per_cm": [1481, 1491, 1491, 3025, 3110, 3112], "bonded_neighbours_Å": {"C114": "H116 1.09, H117 1.09, H115 1.09, F118 1.39", "F118": "C114 1.39"}, "bader_charges_e": {"C114": 0.62, "F118": -0.67}, "homo_lumo_gap_eV": {"r²SCAN+rVV10": 8.36, "HSE06-D3(BJ)": 9.09}}, {"state": "the adsorbed complex", "is": "a minimum off the path, the lowest that was found with the gas whole, which may lie at another site", "energy_eV": -0.43, "lengths_Å": {"F118–C114": 1.42, "F118–H102": 1.76, "F118–O98": 2.72}, "bonded_neighbours_Å": {"O98": "H102 0.97, Si74 1.62", "H102": "O98 0.97", "C114": "H116 1.09, H115 1.09, H117 1.09, F118 1.42", "F118": "C114 1.42"}, "bader_charges_e": {"O98": -1.48, "H102": 0.65, "C114": 0.54, "F118": -0.68, "sum over the atoms from the gas": 0.01}, "gap_eV": {"r²SCAN+rVV10": 6.75, "HSE06-D3(BJ)": 7.76}, "dipole_e_Å": 0.07}, {"state": "the path's start", "is": "a minimum", "energy_eV": -0.35, "lengths_Å": {"Si81–F118": 3.49, "C85–C114": 3.91, "F118–C114": 1.41, "Si81–C85": 1.83}}, {"state": "the saddle", "is": "a saddle", "energy_eV": 2.85, "lengths_Å": {"Si81–F118": 1.82, "C85–C114": 2.75, "F118–C114": 2.15, "Si81–C85": 1.89}, "angles_deg": {"C114–F118–Si81": 114, "C85–Si81–F118": 84, "F118–C114–C85": 59, "Si81–C85–C114": 90}, "imaginary_wavenumber_per_cm": 478, "stiff_vibrations_per_cm": [1418, 1440, 2503, 3056, 3063, 3242, 3306], "bonded_neighbours_Å": {"Si81": "O78 1.64, O57 1.70, F113 1.65, F118 1.82, C85 1.89", "C85": "H112 1.10, H111 1.14, Si61 1.87, Si81 1.89", "C114": "H115 1.08, H116 1.08, H117 1.09", "F118": "Si81 1.82"}, "bader_charges_e": {"Si81": 3.29, "C85": -1.36, "C114": 0.08, "F118": -0.77, "sum over the atoms from the gas": -0.2}, "gap_eV": {"r²SCAN+rVV10": 2.05, "HSE06-D3(BJ)": 3.1}, "dipole_e_Å": 0.32}, {"state": "the path's end", "is": "a minimum", "energy_eV": -1.07, "lengths_Å": {"Si81–F118": 1.57, "C85–C114": 1.53, "F118–C114": 3.14, "Si81–C85": 3.15}, "bonded_neighbours_Å": {"Si81": "F118 1.57, F113 1.59, O57 1.60, O78 1.61", "C85": "H112 1.09, H111 1.09, C114 1.53, Si61 1.82", "C114": "H116 1.09, H115 1.09, H117 1.09, C85 1.53", "F118": "Si81 1.57"}, "bader_charges_e": {"Si81": 3.37, "C85": -0.75, "C114": 0.04, "F118": -0.86, "sum over the atoms from the gas": -0.82}, "gap_eV": {"r²SCAN+rVV10": 5.96, "HSE06-D3(BJ)": 6.82}, "dipole_e_Å": 0.05}]}, "structures": {"about": "Positions in Å of the reacting groups and the atoms that hold them, with the vacuum along +z. The minima and saddles are r²SCAN+rVV10's. The slab is periodic in its plane, so two bonded atoms may be printed a cell apart.", "the path's start": "O57 5.26 11.11 11.61; Si61 7.43 14.07 11.86; O78 3.70 13.09 12.39; Si81 4.99 12.20 12.78; C85 6.41 13.26 13.19; H111 6.04 14.06 13.85; H112 7.12 12.67 13.79; F113 4.54 11.33 14.06; C114 4.10 15.26 15.64; H115 3.39 15.91 16.15; H116 4.45 15.73 14.72; H117 4.94 15.01 16.29; F118 3.45 14.06 15.30", "the saddle": "O57 5.33 11.28 11.64; Si61 7.43 14.03 11.83; O78 3.62 13.01 12.43; Si81 4.88 12.14 13.04; C85 6.42 13.22 13.17; H111 5.97 14.10 13.73; H112 7.12 12.77 13.89; F113 4.47 10.75 13.81; C114 5.09 14.89 14.91; H115 4.91 14.47 15.88; H116 4.24 15.12 14.28; H117 6.00 15.48 14.77; F118 4.48 12.84 14.67", "the path's end": "O57 5.33 11.07 11.81; Si61 7.63 14.30 11.78; O78 3.51 12.73 12.55; Si81 4.45 11.53 13.05; C85 6.74 13.69 13.24; H111 5.68 13.94 13.16; H112 6.85 12.60 13.19; F113 3.67 10.25 13.57; C114 7.30 14.18 14.57; H115 6.80 13.69 15.40; H116 7.16 15.26 14.69; H117 8.37 13.98 14.65; F118 5.13 11.92 14.41"}, "notes_on_the_results": {"doubts": ["The path's end has C114 on the far side of C85 from the bond that parted. "]}, "run_times": ["relaxations with the learned potential PET-MAD and D3(BJ) (113 atoms): 44 s on 8 vCPUs (AMD EPYC).", "r²SCAN+rVV10 relaxation, with the learned potential PET-MAD choosing the steps, 12 runs (113 to 118 atoms): 39 to 163 s each on 16 vCPUs (AMD EPYC, AMD EPYC 9755, Intel Xeon, Intel Xeon Platinum 8175M).", "r²SCAN+rVV10 single point, with a search for lower electronic states, 15 runs (113 to 118 atoms): 58 to 331 s each on 16 vCPUs (AMD EPYC, AMD EPYC 9755, Intel Xeon).", "search for the step's paths with the learned potential PET-MAD and D3(BJ) (118 atoms): 2,680 s on 16 vCPUs (Intel Xeon).", "starts for a second search with the learned potential PET-MAD and D3(BJ) (118 atoms): 441 s on 8 vCPUs (Intel Xeon).", "searches for saddles and their ends with a learned potential, and not DFT (118 atoms): 77 s on one shared H100.", "r²SCAN+rVV10 relaxation of a molecule in the DFT code, with the learned potential PET-MAD choosing the steps (5 atoms): 12 s on 8 vCPUs (AMD EPYC).", "r²SCAN+rVV10 single point of a molecule in the DFT code, with a search for lower electronic states (5 atoms): 22 s on 8 vCPUs (AMD EPYC).", "r²SCAN+rVV10 search for saddles and their ends in the DFT code, with the learned potential PET-MAD choosing the steps (118 atoms): 669 s on 16 vCPUs (AMD EPYC).", "search for the lowest product with the learned potential PET-MAD and D3(BJ) (118 atoms): 594 s on 16 vCPUs (AMD EPYC).", "first guesses at the step's saddles with the learned potential PET-MAD and D3(BJ) (118 atoms): 702 s on 16 vCPUs (AMD EPYC).", "relaxations with a learned potential, and not DFT (118 atoms): 44 s on one shared H100.", "checks of the proposed structures with the learned potential PET-MAD and D3(BJ) (118 atoms): 33 s on 8 vCPUs (AMD EPYC).", "rev-vdW-DF2 single point of a molecule in the DFT code, with a search for lower electronic states (5 atoms): 15 s on 8 vCPUs (AMD EPYC).", "RPBE single point of a molecule in the DFT code, with a search for lower electronic states (5 atoms): 9 s on 8 vCPUs (AMD EPYC).", "HSE06-D3(BJ) single point of a molecule in the DFT code, with a search for lower electronic states (5 atoms): 16 s on 8 vCPUs (AMD EPYC).", "ωB97M-V single point of a molecule in the DFT code, with a search for lower electronic states (5 atoms): 39 s on 8 vCPUs (AMD EPYC).", "rev-vdW-DF2 single point, with a search for lower electronic states (113 atoms): 46 s on 16 vCPUs (AMD EPYC).", "RPBE single point, with a search for lower electronic states (113 atoms): 38 s on 16 vCPUs (AMD EPYC).", "HSE06-D3(BJ) single point, with a search for lower electronic states (113 atoms): 267 s on 16 vCPUs (Intel Xeon).", "ωB97M-V single point, with a search for lower electronic states (113 atoms): 1,354 s on 16 vCPUs (AMD EPYC 9755).", "rev-vdW-DF2 single points on 3 structures in the DFT code, with a search for lower electronic states (118 atoms): 189 s on 16 vCPUs (Intel Xeon 6975P-C).", "RPBE single points on 3 structures in the DFT code, with a search for lower electronic states (118 atoms): 143 s on 16 vCPUs (AMD EPYC 9755).", "HSE06-D3(BJ) single points on 3 structures in the DFT code, with a search for lower electronic states (118 atoms): 41 s on one H100.", "ωB97M-V single points on 3 structures in the DFT code, with a search for lower electronic states (118 atoms): 92 s on one H100.", "r²SCAN+rVV10 force constants by finite differences in the DFT code, 4 runs (113 to 118 atoms): 549 to 1,482 s each on 16 vCPUs (AMD EPYC, AMD EPYC 9755, Intel Xeon).", "r²SCAN+rVV10 force constants by finite differences in the DFT code (5 atoms): 70 s on 8 vCPUs (AMD EPYC).", "single points of a molecule or a capped cluster in HSE06-D3(BJ), ωB97M-V, r²SCAN+rVV10, in a triple-zeta basis, in the DFT code, 5 runs (5 to 18 atoms): 3 to 32 s each on 8 vCPUs (AMD EPYC, Intel Xeon).", "CCSD(T) of a molecule or a capped cluster in a triple-zeta basis, with MP2 in a quadruple-zeta one, in the DFT code, 4 runs (13 to 18 atoms): 41 to 303 s each on 16 vCPUs (AMD EPYC, AMD EPYC 9755, Intel Xeon).", "CCSD(T) of a molecule or a capped cluster in a triple-zeta basis, with MP2 in a quadruple-zeta one, in the DFT code (5 atoms): 6 s on 8 vCPUs (AMD EPYC)."]}